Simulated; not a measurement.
{"formula": "NbNi15Ge4", "space_group": "P4/mmm", "property": "relaxed structure and formation energy", "method": {"name": "r²SCAN", "program": "dft", "known_error": "On alloys and other crystals with few anions or none in our tests, it missed measured formation enthalpies by 0.05 eV per atom and volumes by 1.5% on average. Its competing phases and elements may have used any of our builds. Put on one zero, their energies agreed within 0.13 meV per atom in nine of ten, but about one magnetic run in fifty ended in another state."}, "notes": ["A learned potential took the relaxation's first steps, and DFT finished it. No distortion of lower symmetry was looked for, except any that an order of spins or orbitals brings, so the crystal may be unstable against one.", "The hull is built from a list of measured and predicted phases of these elements, in the same method. Most of those were relaxed by a learned potential and then loosely by DFT, which in a few left the potential's cell as it was.", "In our tests the cohesive energies of 22 transition metals missed by 0.4 eV per atom on average, and a compound carries its elements' errors in proportion.", "The states at the Fermi level are averaged over about 0.1 eV.", "A label such as Ni1 counts that element's sites, in the structure's order.", "The formation energy is relative to bcc Nb, ferromagnetic fcc Ni and diamond Ge.", "Our list of phases has no other structure of this formula, so none was compared."], "values": {"formation_energy_eV_per_atom": -0.248, "energy_above_hull_meV_per_atom": 4, "cohesive_energy_eV_per_atom": 4.84, "band_gap_eV": 0.0, "states_at_fermi_level_per_eV_per_atom": 0.21, "unenhanced_sommerfeld_coefficient_mJ_per_K2_per_mol_of_atoms": 0.5, "density_g_per_cm3": 9.34, "volume_Å3_per_atom": 11.23, "magnetic_order": "none", "dimensions_of_bonding": 3, "is_polar": false, "nearest_neighbours_Å": {"Ni–Ge": 2.47, "Ni–Ni": 2.5, "Nb–Ni": 2.52}, "neighbours": {"Nb": "12 Ni (4 at 2.52 and 8 at 2.55 Å) [cuboctahedron]", "Ni1": "4 Nb at 2.52 Å and 8 Ni at 2.55 Å [cuboctahedron]", "Ni2 and Ni6": "4 Ge at 2.47 to 2.51 Å and 8 Ni at 2.50 to 2.52 Å [cuboctahedron]", "Ni3 and Ni4": "8 Ni at 2.50 Å and 4 Ge at 2.52 Å [cuboctahedron]", "Ni5": "8 Ni (2 at 2.50, 4 at 2.52 and 2 at 2.55 Å), 2 Ge at 2.54 Å and 2 Nb at 2.55 Å [cuboctahedron]", "Ge1 and Ge2": "12 Ni at 2.47 to 2.54 Å [cuboctahedron]"}, "shortest_distances_of_other_pairs_Å": {"Ge–Ge": 3.48, "Nb–Nb": 3.56, "Nb–Ge": 3.64}, "lowest_mixture_of_other_formulas": [{"formula": "Ni3Ge", "space_group": "Pm-3m", "share_of_atoms": 0.8, "formation_energy_eV_per_atom": -0.244, "structure_is_from": "the Materials Project"}, {"formula": "NbNi3", "space_group": "Pmmn", "share_of_atoms": 0.2, "formation_energy_eV_per_atom": -0.281, "structure_is_from": "the Materials Project"}], "energy_above_that_mixture_meV_per_atom": 4}, "structure": {"cell": {"a": 3.561, "c": 17.718}, "sites": [["Nb", "1a", 0, 0, 0], ["Ni", "1c", 0.5, 0.5, 0], ["Ni", "2e", 0, 0.5, 0.5], ["Ni", "2h", 0.5, 0.5, 0.2025], ["Ni", "2h", 0.5, 0.5, 0.4006], ["Ni", "4i", 0, 0.5, 0.1031], ["Ni", "4i", 0, 0.5, 0.3018], ["Ge", "2g", 0, 0, 0.2054], ["Ge", "2g", 0, 0, 0.4018]], "relaxed_in": "r²SCAN", "before_relaxation": {"source": "a calculated one from the Alexandria database", "space_group": "P4/mmm", "cell": {"a": 3.606, "c": 17.926}, "sites": [["Nb", "1a", 0, 0, 0], ["Ni", "1c", 0.5, 0.5, 0], ["Ni", "2e", 0, 0.5, 0.5], ["Ni", "2h", 0.5, 0.5, 0.2023], ["Ni", "2h", 0.5, 0.5, 0.4006], ["Ni", "4i", 0, 0.5, 0.103], ["Ni", "4i", 0, 0.5, 0.3017], ["Ge", "2g", 0, 0, 0.2054], ["Ge", "2g", 0, 0, 0.4017]]}}, "notes_on_the_results": {"notes": ["The relaxed crystal is itself among the listed phases, one from Alexandria.", "No lower state came from starting with parallel spins."]}, "run_times": {"relaxation_and_ground_state": ["The learned potential PET-OMat, first guess at the structure, which DFT may not use (20 atoms): 15 s on 4 vCPUs (Intel Xeon).", "r²SCAN single point, 4 runs (20 atoms): from 21 s (50 k-points, spin-polarised) to 39 s (144 k-points, spin-polarised, light settings) on 4 vCPUs (Intel Xeon), summing to 2.0 min.", "r²SCAN single point (20 atoms, 1,014 k-points): 30 s on 16 vCPUs (Intel Xeon).", "r²SCAN relaxation (20 atoms, 256 k-points, 5 steps): 19 s on 16 vCPUs (Intel Xeon).", "r²SCAN single point with band energies (20 atoms, 256 k-points, bands at 124 k-points): 24 s on 16 vCPUs (Intel Xeon).", "Together these used 29 vCPU-minutes."]}}